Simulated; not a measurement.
{"series": "On surfaces of ZrF₄, a metal atom takes 2 Cl in exchange for the surface's halide", "what_changes": "the face or the site", "about": "These values are gathered from the members' own records, and the series may have further members that aren't given here. A pair of members is compared in the methods that have both. The methods disagree on it if two put it in opposite orders, each by more than any stated margin, and it's otherwise too close to tell if one is within that margin. Signs are counted likewise. A percentage is null where the mean size is within the margin. Agreement between methods doesn't show that they're right.", "quantities": [{"quantity": "the energy to take up the last ligand from its acid, in eV", "methods_and_checks": ["A model of a step in thermal atomic layer etching. Materials and reagents are varied systematically, so this pair needn't be a known or workable etch. Each value is the energy of its equation's right side less the left, so a large positive one is a very unfavourable step. What isn't in square brackets is a gas. Each gas is the one written molecule, though some would condense or form dimers, as those of Al and Ga do strongly. Plane-wave PAW DFT, with no zero-point terms. Learned potentials proposed the structures, r²SCAN+rVV10 converged them, and any other method is a single point on those. RPBE has no dispersion term, so can put a state that dispersion binds, as it does a large adsorbed molecule, far too high. This sort missed our check against the temperatures at which chlorosilanes and TiCl₄ begin to etch fluoride powders, which tests only an order. Over 17 cases, the energy of an atom's whole removal from one flat face in r²SCAN+rVV10 put 28 of 38 like pairs (74%) in the measured order, where the mark was 75% and chance gives 50%. Those cases rest on seven slabs, and no other ligand or sort of surface was tested. With two or more ligands on the atom, one search alone can miss a far lower form. "], "members": [{"member": "amorphous ZrF₄", "note": "[Zr with 1 Cl] + HCl → [Zr with 2 Cl] + HF. By a learned potential, the surface with 2 Cl on its Zr atom and 2 F fewer is metastable by about 0.2 eV. Its own record lists a doubt.", "r²SCAN+rVV10": 0.62, "HSE06-D3(BJ)": 0.44, "rev-vdW-DF2": 0.57, "RPBE": 0.65, "ωB97M-V": 0.63}, {"member": "β-ZrF₄(-111)", "note": "[Zr with 1 Cl] + HCl → [Zr with 2 Cl] + HF.", "r²SCAN+rVV10": 0.49, "HSE06-D3(BJ)": 0.36, "rev-vdW-DF2": 0.52, "RPBE": 0.73, "ωB97M-V": 0.52}, {"member": "β-ZrF₄(100)", "note": "[Zr with 1 Cl] + HCl → [Zr with 2 Cl] + HF.", "r²SCAN+rVV10": 0.34, "HSE06-D3(BJ)": 0.25, "rev-vdW-DF2": 0.38, "RPBE": 0.61}, {"member": "β-ZrF₄(100) with one added ZrF₄ unit", "note": "[Zr with 1 Cl] + HCl → [Zr with 2 Cl] + HF. It starts from a rebuilt surface, 0.06 eV below the prepared one in r²SCAN+rVV10, in which the Zr atom has 6 F as neighbours. HSE06-D3(BJ), rev-vdW-DF2 and above all RPBE put the prepared surface below the rebuilt one, which shifts their values wherever only one side is rebuilt.", "r²SCAN+rVV10": 0.37, "ωB97M-V": 0.38}]}, {"quantity": "the energy for the atom to leave with its ligands, in eV", "methods_and_checks": ["A model of a step in thermal atomic layer etching. Materials and reagents are varied systematically, so this pair needn't be a known or workable etch. Each value is the energy of its equation's right side less the left, so a large positive one is a very unfavourable step. What isn't in square brackets is a gas. Each gas is the one written molecule, though some would condense or form dimers, as those of Al and Ga do strongly. Plane-wave PAW DFT, with no zero-point terms. Learned potentials proposed the structures, r²SCAN+rVV10 converged them, and any other method is a single point on those. RPBE has no dispersion term, so can put a state that dispersion binds, as it does a large adsorbed molecule, far too high. This sort missed our check against the temperatures at which chlorosilanes and TiCl₄ begin to etch fluoride powders, which tests only an order. Over 17 cases, the energy of an atom's whole removal from one flat face in r²SCAN+rVV10 put 28 of 38 like pairs (74%) in the measured order, where the mark was 75% and chance gives 50%. Those cases rest on seven slabs, and no other ligand or sort of surface was tested. With two or more ligands on the atom, one search alone can miss a far lower form. "], "members": [{"member": "amorphous ZrF₄", "note": "[Zr with 2 Cl] → [vacancy] + ZrF₂Cl₂. By a learned potential, the surface with 2 Cl on its Zr atom and 2 F fewer is metastable by about 0.2 eV. Its own record lists a doubt.", "r²SCAN+rVV10": 2.49, "HSE06-D3(BJ)": 2.4, "rev-vdW-DF2": 2.0, "ωB97M-V": 2.5}, {"member": "β-ZrF₄(-111)", "note": "[Zr with 2 Cl] → [vacancy] + ZrF₂Cl₂.", "r²SCAN+rVV10": 2.37, "HSE06-D3(BJ)": 2.16, "rev-vdW-DF2": 1.67, "RPBE": -0.09, "ωB97M-V": 2.36}, {"member": "β-ZrF₄(100)", "note": "[Zr with 2 Cl] → [vacancy] + ZrF₂Cl₂.", "r²SCAN+rVV10": 3.25, "HSE06-D3(BJ)": 2.96, "rev-vdW-DF2": 2.37, "RPBE": 0.13, "ωB97M-V": 3.34}, {"member": "β-ZrF₄(100) with one added ZrF₄ unit", "note": "[Zr with 2 Cl] → [vacancy] + ZrF₂Cl₂. It starts from a rebuilt surface, 0.06 eV below the prepared one in r²SCAN+rVV10, in which the Zr atom has 6 F as neighbours. HSE06-D3(BJ), rev-vdW-DF2 and above all RPBE put the prepared surface below the rebuilt one, which shifts their values wherever only one side is rebuilt.", "r²SCAN+rVV10": 1.87, "HSE06-D3(BJ)": 1.53, "rev-vdW-DF2": 1.2, "RPBE": -0.48, "ωB97M-V": 1.89}]}, {"quantity": "the energy of the whole removal from this site, in eV", "methods_and_checks": ["A model of a step in thermal atomic layer etching. Materials and reagents are varied systematically, so this pair needn't be a known or workable etch. Each value is the energy of its equation's right side less the left, so a large positive one is a very unfavourable step. What isn't in square brackets is a gas. Each gas is the one written molecule, though some would condense or form dimers, as those of Al and Ga do strongly. Plane-wave PAW DFT, with no zero-point terms. Learned potentials proposed the structures, r²SCAN+rVV10 converged them, and any other method is a single point on those. RPBE has no dispersion term, so can put a state that dispersion binds, as it does a large adsorbed molecule, far too high. This sort missed our check against the temperatures at which chlorosilanes and TiCl₄ begin to etch fluoride powders, which tests only an order. Over 17 cases, the energy of an atom's whole removal from one flat face in r²SCAN+rVV10 put 28 of 38 like pairs (74%) in the measured order, where the mark was 75% and chance gives 50%. Those cases rest on seven slabs, and no other ligand or sort of surface was tested. With two or more ligands on the atom, one search alone can miss a far lower form. "], "members": [{"member": "amorphous ZrF₄", "note": "[surface] + 2 HCl → [vacancy] + ZrF₂Cl₂ + 2 HF. Its own record lists a doubt.", "r²SCAN+rVV10": 3.37, "HSE06-D3(BJ)": 3.02, "rev-vdW-DF2": 2.85, "ωB97M-V": 3.41}, {"member": "β-ZrF₄(-111)", "note": "[surface] + 2 HCl → [vacancy] + ZrF₂Cl₂ + 2 HF.", "r²SCAN+rVV10": 3.14, "HSE06-D3(BJ)": 2.71, "rev-vdW-DF2": 2.48, "RPBE": 1.0, "ωB97M-V": 3.18}, {"member": "β-ZrF₄(100)", "note": "[surface] + 2 HCl → [vacancy] + ZrF₂Cl₂ + 2 HF.", "r²SCAN+rVV10": 3.84, "HSE06-D3(BJ)": 3.39, "rev-vdW-DF2": 3.02, "RPBE": 1.13, "ωB97M-V": 3.93}, {"member": "β-ZrF₄(100) with one added ZrF₄ unit", "note": "[surface] + 2 HCl → [vacancy] + ZrF₂Cl₂ + 2 HF. It starts from a rebuilt surface, 0.06 eV below the prepared one in r²SCAN+rVV10, in which the Zr atom has 6 F as neighbours. HSE06-D3(BJ), rev-vdW-DF2 and above all RPBE put the prepared surface below the rebuilt one, which shifts their values wherever only one side is rebuilt.", "r²SCAN+rVV10": 2.49, "HSE06-D3(BJ)": 1.83, "rev-vdW-DF2": 1.67, "ωB97M-V": 2.55}]}, {"quantity": "the energy to take up the last ligand from another reagent, in eV", "methods_and_checks": ["A model of a step in thermal atomic layer etching. Materials and reagents are varied systematically, so this pair needn't be a known or workable etch. Each value is the energy of its equation's right side less the left, so a large positive one is a very unfavourable step. What isn't in square brackets is a gas. Each gas is the one written molecule, though some would condense or form dimers, as those of Al and Ga do strongly. Plane-wave PAW DFT, with no zero-point terms. Learned potentials proposed the structures, r²SCAN+rVV10 converged them, and any other method is a single point on those. RPBE has no dispersion term, so can put a state that dispersion binds, as it does a large adsorbed molecule, far too high. This sort missed our check against the temperatures at which chlorosilanes and TiCl₄ begin to etch fluoride powders, which tests only an order. Over 17 cases, the energy of an atom's whole removal from one flat face in r²SCAN+rVV10 put 28 of 38 like pairs (74%) in the measured order, where the mark was 75% and chance gives 50%. Those cases rest on seven slabs, and no other ligand or sort of surface was tested. With two or more ligands on the atom, one search alone can miss a far lower form. "], "members": [{"member": "amorphous ZrF₄", "note": "[Zr with 1 Cl] + SiCl₄ → [Zr with 2 Cl] + SiFCl₃. By a learned potential, the surface with 2 Cl on its Zr atom and 2 F fewer is metastable by about 0.2 eV. Its own record lists a doubt.", "r²SCAN+rVV10": 0.08, "HSE06-D3(BJ)": 0.0, "rev-vdW-DF2": 0.09, "ωB97M-V": 0.1}, {"member": "β-ZrF₄(-111)", "note": "[Zr with 1 Cl] + SiCl₄ → [Zr with 2 Cl] + SiFCl₃.", "r²SCAN+rVV10": -0.05, "HSE06-D3(BJ)": -0.08, "rev-vdW-DF2": 0.04, "RPBE": 0.27, "ωB97M-V": 0.0}, {"member": "β-ZrF₄(100)", "note": "[Zr with 1 Cl] + SiCl₄ → [Zr with 2 Cl] + SiFCl₃.", "r²SCAN+rVV10": -0.2, "HSE06-D3(BJ)": -0.18, "rev-vdW-DF2": -0.1, "RPBE": 0.15, "ωB97M-V": -0.2}, {"member": "β-ZrF₄(100) with one added ZrF₄ unit", "note": "[Zr with 1 Cl] + SiCl₄ → [Zr with 2 Cl] + SiFCl₃. It starts from a rebuilt surface, 0.06 eV below the prepared one in r²SCAN+rVV10, in which the Zr atom has 6 F as neighbours. HSE06-D3(BJ), rev-vdW-DF2 and above all RPBE put the prepared surface below the rebuilt one, which shifts their values wherever only one side is rebuilt.", "r²SCAN+rVV10": -0.18, "RPBE": -0.7, "ωB97M-V": -0.14}]}, {"quantity": "the energy of the whole removal from this site by that reagent, in eV", "methods_and_checks": ["A model of a step in thermal atomic layer etching. Materials and reagents are varied systematically, so this pair needn't be a known or workable etch. Each value is the energy of its equation's right side less the left, so a large positive one is a very unfavourable step. What isn't in square brackets is a gas. Each gas is the one written molecule, though some would condense or form dimers, as those of Al and Ga do strongly. Plane-wave PAW DFT, with no zero-point terms. Learned potentials proposed the structures, r²SCAN+rVV10 converged them, and any other method is a single point on those. RPBE has no dispersion term, so can put a state that dispersion binds, as it does a large adsorbed molecule, far too high. This sort missed our check against the temperatures at which chlorosilanes and TiCl₄ begin to etch fluoride powders, which tests only an order. Over 17 cases, the energy of an atom's whole removal from one flat face in r²SCAN+rVV10 put 28 of 38 like pairs (74%) in the measured order, where the mark was 75% and chance gives 50%. Those cases rest on seven slabs, and no other ligand or sort of surface was tested. With two or more ligands on the atom, one search alone can miss a far lower form. "], "members": [{"member": "amorphous ZrF₄", "note": "[surface] + 2 SiCl₄ → [vacancy] + ZrF₂Cl₂ + 2 SiFCl₃. Its own record lists a doubt.", "r²SCAN+rVV10": 2.28, "HSE06-D3(BJ)": 2.16, "rev-vdW-DF2": 1.89, "ωB97M-V": 2.37}, {"member": "β-ZrF₄(-111)", "note": "[surface] + 2 SiCl₄ → [vacancy] + ZrF₂Cl₂ + 2 SiFCl₃.", "r²SCAN+rVV10": 2.05, "HSE06-D3(BJ)": 1.84, "rev-vdW-DF2": 1.52, "RPBE": 0.08, "ωB97M-V": 2.13}, {"member": "β-ZrF₄(100)", "note": "[surface] + 2 SiCl₄ → [vacancy] + ZrF₂Cl₂ + 2 SiFCl₃.", "r²SCAN+rVV10": 2.76, "HSE06-D3(BJ)": 2.52, "rev-vdW-DF2": 2.06, "RPBE": 0.2, "ωB97M-V": 2.88}, {"member": "β-ZrF₄(100) with one added ZrF₄ unit", "note": "[surface] + 2 SiCl₄ → [vacancy] + ZrF₂Cl₂ + 2 SiFCl₃. It starts from a rebuilt surface, 0.06 eV below the prepared one in r²SCAN+rVV10, in which the Zr atom has 6 F as neighbours. HSE06-D3(BJ), rev-vdW-DF2 and above all RPBE put the prepared surface below the rebuilt one, which shifts their values wherever only one side is rebuilt.", "r²SCAN+rVV10": 1.41, "ωB97M-V": 1.51}]}]}